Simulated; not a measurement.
{"formula": "Ca5Sb2Te2", "space_group": "Cmce", "property": "refractive index and optical absorption", "method": {"name": "r²SCAN+rVV10 by independent particles, moved to HSE06's gap, without excitons, local fields, phonons or spin–orbit coupling", "program": "dft", "known_error": "In our tests on 54 crystals with direct gaps over 1.2 eV, it missed the refractive index measured below the gap by 3% on average, while Abbe numbers were about a quarter too high, and absorption near the edge was often only half the measured."}, "notes": ["If p, d or f levels of Sb and Te form a band edge, spin–orbit coupling mixes them, which can brighten a weak or forbidden transition, though not one that parity forbids, and can shrink the spread between polarisations.", "The onsets share the error of HSE06's gap. In our tests on 150 semiconductors to which it gave 1 to 4 eV, HSE06 missed the measured gap by 0.3 eV on average, and was up to about 1 eV too narrow in ionic ones.", "The remaining notes are on the crystal's structure and ground state.", "Without spin–orbit coupling, a narrow gap in r²SCAN+rVV10 of a compound of Sb, Te, Hg or Tl can be too wide as well as too narrow.", "With spin–orbit coupling a gap in r²SCAN+rVV10 is usually too narrow, so it needn't be nearer the real one than the gap without."], "caution": "Some of these results are doubtful; see the notes after them.", "values": {"refractive_index_at_long_wavelengths": 2.88, "electronic_permittivity": 8.29, "refractive_index_at_589_nm": 3.49, "refractive_index_at_589_nm_by_polarisation": {"along a": 3.2, "along b": 3.68, "along c": 3.6}, "birefringence_at_long_wavelengths": 0.14, "birefringence_at_589_nm": 0.477, "abbe_number": null, "onset_of_direct_absorption_at_1_per_μm_eV": 1.72, "onset_above_band_gap_eV": 0.47, "onset_of_direct_absorption_at_10_per_μm_eV": 1.93, "direct_absorption_at_589_nm_per_μm": 17, "efficiency_of_an_ideal_solar_cell_0.5_μm_thick_by_direct_absorption_percent": 22.4}, "structure": {"cell": {"a": 15.425, "b": 8.492, "c": 8.535}, "sites": [["Ca", "4a", 0, 0, 0], ["Ca", "16g", 0.128, 0.1533, 0.3506], ["Sb", "8f", 0, 0.1542, 0.6547], ["Te", "8d", 0.2039, 0, 0]], "relaxed_in": "r²SCAN+rVV10", "starting_structure": "a calculated one from the Alexandria database"}, "ground_state": {"method": "r²SCAN+rVV10", "program": "dft", "energy_above_hull_meV_per_atom": 33, "magnetic_order": "none"}, "notes_on_the_results": {"notes": ["Every transition is moved up by 0.25 eV, which makes the least direct gap 1.25 eV, as in HSE06. That is also its band gap.", "The transition across r²SCAN+rVV10's least direct gap, at Γ, is forbidden or nearly so: its Kane energy 2|p|²/m is under 0.01 eV. The first transition at that point whose mean Kane energy is 1 eV or more lies 0.49 eV higher.", "Direct absorption that is under 1 per μm, but can still matter in a thick piece, begins at the least direct gap of 1.25 eV.", "Some polarisation reaches 1 per μm at 1.56 eV, and at 1.80 eV all of them do, a spread of 0.24 eV. By axis, it is first reached at 1.80 eV along a, 1.74 eV along b and 1.56 eV along c.", "Up to 8 eV, the mean ε₂, smoothed, has peaks of 6.3 at 2.3 eV, 11 at 3.6 eV and 11 at 5.0 eV.", "Light of 589 nm lies above the direct gap, so the index there is the real part of a complex one, which we haven't tested and which can change fast with the wavelength. The mean index doesn't rise from 656 nm to 486, where it is 3.77 and 2.94, so it has no Abbe number.", "Sunlight (AM1.5G) offers 37.7 mA/cm² above the band gap of 1.25 eV, of which a film 500 nm thick on a mirror, with no reflection at its front, absorbs 25.8. With only the radiative loss of a perfect absorber with that gap, a film's efficiency would be 22.4%.", "Spin–orbit coupling, which is left out, narrows the least direct gap by 0.19 eV, and may move the onsets by as much."]}, "run_times": {"this_property": ["HSE06 single point with band energies (18 atoms, 36 k-points, bands at 4 k-points): 33 s on 32 vCPUs (AMD EPYC).", "r²SCAN+rVV10 single point with independent-particle optics, 2 runs (18 atoms, 72 k-points): 31 s (1 k-point for the optics, 79 empty bands) and 14 min (148 empty bands) on 16 vCPUs (AMD EPYC).", "Together these used 4.2 vCPU-hours."]}}